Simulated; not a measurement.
{"formula": "Pb2(CO3)Cl2", "space_group": "P4/mbm", "property": "Bader charges", "method": {"name": "r²SCAN, with Bader's analysis of the density", "program": "our DFT code", "known_error": "In our tests on over 100 crystals, our DFT code's and VASP's mean charges of an element differed by 0.01 e in the median, and by about 0.3 e at most, in perchlorates, where our DFT code's match a calculation with all the electrons."}, "notes": ["Sites are numbered by element in the order of the structure's list, and are given only where an element's atoms differ by 0.05 e or more.", "A Bader charge is not an oxidation state: in a salt it's usually smaller, and in an alloy it also counts how the atoms share the space.", "Our own script averages the atoms' charges, and gives any maximum of the density on a bond between two like atoms of a non-metal or metalloid to those atoms.", "The values leave out spin–orbit coupling.", "The remaining notes are on the crystal's structure and ground state.", "The gap in r²SCAN is typically 20 to 30% too narrow, by our tests.", "With spin–orbit coupling a gap in r²SCAN is usually too narrow, so it needn't be nearer the real one than the gap without."], "structure": {"cell": {"a": 8.156, "c": 8.936}, "sites": [["Pb", "8k", 0.1656, 0.6656, 0.2587], ["C", "4g", 0.3222, 0.8222, 0], ["O", "4g", 0.2093, 0.7093, 0], ["O", "8k", 0.3725, 0.8725, 0.1276], ["Cl", "4e", 0, 0, 0.2412], ["Cl", "4h", 0.3516, 0.8516, 0.5]], "relaxed_in": "r²SCAN", "starting_structure": "a measured one from the Crystallography Open Database"}, "values": {"mean_charges_e": {"Pb": 1.46, "C": 2.36, "O": -1.28, "Cl": -0.72}, "charges_of_unlike_sites_e": {"O1": -1.24, "O2": -1.29}, "mean_basin_volumes_Å3": {"Pb": 21.9, "C": 3.3, "O": 13.6, "Cl": 30.4}}, "ground_state": {"method": "r²SCAN", "program": "our DFT code", "energy_above_hull_meV_per_atom": 0, "magnetic_order": "none"}, "run_times": {"this_property": ["Our DFT code, r²SCAN single point with Bader charges (32 atoms, 5×5×5 k-mesh): 24 s on 16 vCPUs (AMD EPYC)."]}}